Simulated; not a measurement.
{"formula": "LaPdCu2", "space_group": "Cmcm", "property": "Bader charges", "method": {"name": "r²SCAN, with Bader's analysis of the density", "program": "our DFT code", "known_error": "In our tests on over 100 crystals, our DFT code's and VASP's mean charges of an element differed by 0.01 e in the median, and by about 0.3 e at most, in perchlorates, where our DFT code's match a calculation with all the electrons."}, "notes": ["A Bader charge is not an oxidation state: in a salt it's usually smaller, and in an alloy it also counts how the atoms share the space.", "Our own script averages the atoms' charges, and gives any maximum of the density on a bond between two like atoms of a non-metal or metalloid to those atoms.", "Electrons between the atoms, as in an electride, count as an atom's unless the density has a maximum there."], "values": {"mean_charges_e": {"La": 1.5, "Pd": -0.85, "Cu": -0.33}, "mean_basin_volumes_Å3": {"La": 20.8, "Pd": 20.9, "Cu": 16.1}}, "structure": {"cell": {"a": 4.401, "b": 9.954, "c": 6.737}, "sites": [["La", "4c", 0, 0.0897, 0.25], ["Pd", "4c", 0, 0.7968, 0.25], ["Cu", "8f", 0, 0.38, 0.0662]], "relaxed_in": "r²SCAN", "starting_structure": "a calculated one from the Alexandria database"}, "ground_state": {"method": "r²SCAN", "program": "our DFT code", "energy_above_hull_meV_per_atom": 58, "magnetic_order": "none"}, "run_times": {"this_property": ["Our DFT code, r²SCAN single point with Bader charges (8 atoms, 600 k-points): 38 s on 4 vCPUs (AMD EPYC)."]}}